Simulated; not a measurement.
{"material": "amorphous SiO₂/largely crystalline HfO₂ with an oxide layer of 50% Ce and 50% Te", "family": "dipole layers between amorphous silica and largely crystalline hafnia", "design": {"dopant": "Ce", "codopant": "Te", "share": 50}, "added_cations_1e14_per_cm2": {"Ce": 3.63, "Te": 3.63}, "method": "Learned potentials made this structure. NEP89 quenched the two films, and PET-MAD relaxed them, and then, with every mass set to 25 u, melted the middle of the stack at 5000 K, held it at 3200 K for 4.5 ps, cooled it to 1400 K in 9 ps and then to 100 K, and relaxed it. r²SCAN at 500 eV (PAW, Γ point, dipole correction) then relaxed it for up to 12 steps, towards 0.12 eV/Å. Atoms tagged 0 stayed where the potentials put them, and those tagged 2 moved as one body. The undoped stacks' and crystalline oxides' values were calculated beforehand in the DFT code, with the same PAW files. A threshold shift is the vacuum step of a blank, which is the same stack with a layer of HfO₂, less this stack's.", "check_against_measurements": "This method missed its check: for six elements, differences between mean shifts were 0.32 V off, where 0.25 was allowed and predicting no change gives 0.44. That supports a large change's direction, and not its size. The other quantities are unchecked. No measured shift was compared for Ce. No measured shift was compared for Te.", "limits": "There is no silicon channel, gate metal or fixed charge, and the layer was put at the interface by hand. The potentials have no explicit long-range electrostatics. PET-MAD's energies favour large dipoles more than r²SCAN's do, so it probably exaggerates differences between layers. The slab's free faces can set its gap. The melt's height is fixed by an assumed volume for each oxide, which the added thickness mostly repeats.", "note": "This is one small glass. Its step scatters from glass to glass by 0.6 to 1.2 V, depending on the layer, so only the mean of many is a prediction. A state's shares are as the DFT code divides it among the atoms, and another division would give other shares.", "zero_of_the_shifts": "The blank only adds HfO₂ to HfO₂, which should shift nothing, yet its vacuum step lies 0.26 ± 0.05 V from that of the stack with no layer, for an unknown cause. So the zero of these shifts is unsure by about that much, and those from the blank were mostly more negative than the measured ones.", "threshold_shift_of_all_cells_V": {"mean": -0.607, "standard_error": 0.07, "cells": 121, "mean_from_the_stack_with_no_layer": -0.352}, "r2SCAN": {"vacuum_step_hafnia_less_silica_eV": -0.64, "slab_gap_eV": 1.056, "highest_filled_state_shares": {"O": 0.95, "Si": 0.0, "Hf": 0.04, "Te": 0.0, "Ce": 0.01}, "lowest_empty_state_shares": {"O": 0.03, "Si": 0.0, "Hf": 0.0, "Te": 0.0, "Ce": 0.97}, "threshold_shift_V": -0.366, "largest_force_left_eV_per_angstrom": 0.074, "dopants": {"Ce": {"effective_coordination_number": 4.6, "oxygen_bond_angstrom": 2.197, "share_of_its_oxygens_on_Si": 0.48, "share_of_its_oxygens_on_Hf": 0.57}, "Te": {"effective_coordination_number": 2.96, "oxygen_bond_angstrom": 1.889, "share_of_its_oxygens_on_Si": 0.42, "share_of_its_oxygens_on_Hf": 0.5}}, "Si_O_Si_bridges": 39, "oxygens_on_one_Si": 18, "O_O_bonds": 0}, "structure_from_the_learned_potentials": {"cell_angstrom": [10.5, 10.5, 30.0], "elements": "O Si O Si O O O O O O Si O Si O O O O Si O Si O O O Si O O Si O O O O Si Si Si O O Si O Si O O O O O O O Si Si Si O Si O Si Si O Si O O O O Si O Si Si O O O O O O Si O O Hf O O Hf Hf Hf Hf O Hf O O Hf O Hf Hf Hf Hf O Hf O O O Hf O O Hf Hf O O O O O O O O O O O Hf Hf O O O O O Hf O Hf Hf O Hf Hf O O O Hf O O O O O O O Hf O O O O O O O Te Te Ce O O O O Ce Ce O Ce O O O O Te O O O O O O Te O", "tags": "011100111010010010100100011001100000111000110001110100000111101111111011211212222112122221111221122112222122121211212221211211122221121111121211111111111111111111111111", "positions_angstrom": [[3.092, 1.121, 7.706], [6.758, 0.758, 13.031], [5.523, 5.782, 9.51], [5.756, 3.001, 11.458], [2.183, 6.984, 5.914], [3.866, 6.94, 7.955], [1.91, 2.085, 9.877], [6.328, 10.209, 11.87], [4.246, 2.846, 10.862], [9.058, 6.115, 8.624], [3.059, 9.654, 10.655], [5.565, 9.463, 7.547], [1.804, 0.98, 8.671], [0.255, 5.462, 10.361], [3.583, 2.873, 5.892], [0.832, 9.074, 6.553], [9.298, 1.646, 10.236], [8.568, 6.41, 7.113], [2.046, 10.048, 9.464], [7.041, 9.083, 8.109], [3.903, 4.361, 8.189], [5.523, 9.76, 20.16], [1.005, 6.893, 8.226], [4.42, 4.039, 6.674], [9.868, 6.897, 6.224], [6.075, 7.594, 11.714], [8.686, 6.82, 13.89], [9.535, 0.22, 5.545], [8.294, 2.97, 8.174], [2.34, 2.66, 12.584], [4.551, 9.284, 10.184], [8.001, 0.454, 6.078], [0.483, 0.132, 6.28], [3.167, 1.306, 6.1], [6.786, 10.088, 5.34], [8.024, 4.979, 6.491], [2.704, 6.79, 11.741], [3.725, 6.364, 12.964], [0.024, 5.465, 11.942], [7.524, 7.674, 7.355], [7.779, 2.079, 5.899], [0.487, 0.898, 7.726], [7.059, 8.88, 9.698], [0.152, 4.062, 12.726], [7.997, 10.326, 7.607], [5.934, 3.531, 6.881], [3.774, 6.914, 6.311], [8.207, 2.795, 9.794], [2.885, 2.061, 11.182], [9.075, 6.087, 12.467], [7.532, 3.424, 6.823], [3.192, 0.487, 11.637], [3.947, 5.738, 9.062], [5.308, 9.598, 5.95], [4.627, 8.132, 5.599], [0.841, 7.464, 6.702], [4.285, 0.281, 5.533], [6.711, 2.341, 10.302], [8.781, 1.016, 16.875], [5.874, 2.098, 12.822], [8.9, 10.006, 17.35], [4.343, 5.45, 5.846], [10.367, 6.766, 9.415], [5.963, 8.974, 10.919], [8.434, 4.212, 10.505], [1.275, 6.392, 12.437], [3.026, 5.994, 10.372], [2.586, 8.395, 11.55], [0.075, 6.757, 18.811], [1.712, 0.873, 5.468], [1.308, 3.406, 13.637], [6.111, 4.495, 11.928], [3.727, 3.151, 22.654], [9.31, 6.619, 20.459], [5.701, 7.004, 17.797], [8.928, 8.397, 24.608], [3.701, 10.24, 20.432], [10.225, 3.146, 24.236], [2.313, 8.399, 23.135], [4.977, 3.147, 24.238], [6.448, 10.147, 22.846], [7.701, 2.709, 17.136], [3.248, 9.596, 18.444], [8.977, 6.646, 22.65], [9.058, 10.155, 20.612], [8.927, 1.399, 24.608], [10.224, 6.646, 24.236], [10.226, 10.146, 24.237], [7.562, 1.397, 23.132], [3.996, 7.846, 17.164], [0.538, 0.472, 12.174], [3.288, 3.112, 20.326], [3.22, 0.745, 15.858], [8.977, 10.146, 22.651], [3.679, 8.4, 24.612], [6.416, 5.315, 19.039], [0.747, 9.417, 14.541], [3.678, 4.903, 24.612], [2.312, 4.9, 23.136], [4.518, 0.663, 17.385], [7.81, 8.487, 20.974], [0.869, 4.897, 24.658], [3.678, 1.4, 24.611], [8.928, 4.898, 24.609], [1.2, 6.649, 22.847], [4.365, 8.345, 15.166], [8.978, 3.147, 22.65], [6.121, 8.396, 24.656], [10.496, 0.921, 19.714], [6.45, 3.146, 22.847], [9.585, 3.09, 18.368], [4.976, 10.146, 24.237], [0.108, 8.242, 15.898], [10.075, 4.797, 20.608], [6.12, 1.396, 24.659], [7.828, 3.404, 15.151], [1.199, 3.147, 22.849], [1.199, 10.149, 22.848], [7.563, 4.897, 23.133], [3.094, 6.855, 18.747], [2.312, 1.398, 23.137], [3.748, 6.388, 20.544], [10.477, 9.591, 17.518], [7.562, 8.397, 23.133], [6.575, 8.388, 19.196], [2.578, 1.345, 21.091], [1.867, 7.819, 16.685], [3.727, 10.148, 22.653], [4.976, 6.646, 24.236], [6.448, 6.646, 22.846], [3.728, 6.65, 22.652], [2.502, 4.875, 21.066], [8.184, 8.317, 13.673], [0.87, 8.397, 24.66], [4.654, 4.55, 19.734], [0.874, 2.218, 14.616], [8.748, 3.367, 20.458], [6.6, 4.673, 16.941], [4.164, 1.527, 19.171], [0.87, 1.396, 24.66], [2.782, 8.385, 20.932], [6.12, 4.896, 24.658], [7.271, 3.43, 18.993], [9.942, 8.006, 10.265], [2.724, 6.325, 14.654], [9.405, 0.115, 11.437], [1.309, 8.271, 19.016], [1.784, 3.123, 19.011], [8.129, 9.802, 18.766], [4.005, 5.911, 15.934], [5.986, 1.854, 16.902], [2.041, 0.471, 14.128], [6.456, 8.653, 15.1], [8.489, 8.841, 16.303], [7.199, 5.966, 10.709], [7.934, 6.719, 18.998], [2.195, 4.477, 14.481], [7.262, 6.185, 14.556], [9.912, 6.637, 14.91], [6.346, 4.548, 15.063], [5.598, 9.421, 17.304], [10.348, 8.535, 20.65], [8.065, 1.411, 21.007], [6.422, 0.154, 14.473], [5.624, 6.908, 20.284], [7.55, 4.954, 20.961], [0.578, 1.936, 18.208], [8.359, 1.024, 12.811]]}, "structure_after_r2SCAN": {"cell_angstrom": [10.5, 10.5, 30.0], "elements": "O Si O Si O O O O O O Si O Si O O O O Si O Si O O O Si O O Si O O O O Si Si Si O O Si O Si O O O O O O O Si Si Si O Si O Si Si O Si O O O O Si O Si Si O O O O O O Si O O Hf O O Hf Hf Hf Hf O Hf O O Hf O Hf Hf Hf Hf O Hf O O O Hf O O Hf Hf O O O O O O O O O O O Hf Hf O O O O O Hf O Hf Hf O Hf Hf O O O Hf O O O O O O O Hf O O O O O O O Te Te Ce O O O O Ce Ce O Ce O O O O Te O O O O O O Te O", "tags": "011100111010010010100100011001100000111000110001110100000111101111111011211212222112122221111221122112222122121211212221211211122221121111121211111111111111111111111111", "positions_angstrom": [[3.092, 1.121, 7.706], [6.732, 0.723, 13.007], [5.516, 5.793, 9.512], [5.755, 2.986, 11.441], [2.183, 6.984, 5.914], [3.866, 6.94, 7.955], [1.902, 2.078, 9.876], [6.313, 10.239, 11.786], [4.245, 2.815, 10.85], [9.058, 6.115, 8.624], [3.047, 9.629, 10.633], [5.565, 9.463, 7.547], [1.804, 0.98, 8.671], [0.251, 5.414, 10.336], [3.583, 2.873, 5.892], [0.832, 9.074, 6.553], [9.287, 1.638, 10.246], [8.568, 6.41, 7.113], [2.038, 10.035, 9.444], [7.041, 9.083, 8.109], [3.903, 4.361, 8.189], [5.445, 9.905, 20.04], [1.005, 6.893, 8.226], [4.42, 4.039, 6.674], [9.868, 6.897, 6.224], [6.05, 7.605, 11.711], [8.626, 6.744, 13.891], [9.535, 0.22, 5.545], [8.294, 2.97, 8.174], [2.334, 2.616, 12.572], [4.531, 9.251, 10.148], [8.001, 0.454, 6.078], [0.483, 0.132, 6.28], [3.167, 1.306, 6.1], [6.786, 10.088, 5.34], [8.024, 4.979, 6.491], [2.678, 6.776, 11.733], [3.687, 6.341, 12.958], [0.0, 5.437, 11.918], [7.524, 7.674, 7.355], [7.779, 2.079, 5.899], [0.487, 0.898, 7.726], [7.056, 8.856, 9.691], [0.157, 4.036, 12.702], [7.997, 10.326, 7.607], [5.934, 3.531, 6.881], [3.774, 6.914, 6.311], [8.21, 2.798, 9.794], [2.888, 2.033, 11.173], [9.055, 6.043, 12.462], [7.532, 3.424, 6.823], [3.18, 0.458, 11.611], [3.947, 5.738, 9.062], [5.308, 9.598, 5.95], [4.627, 8.132, 5.599], [0.841, 7.464, 6.702], [4.285, 0.281, 5.533], [6.711, 2.345, 10.277], [8.608, 0.98, 16.707], [5.886, 2.088, 12.804], [8.806, 10.005, 17.256], [4.343, 5.45, 5.846], [10.375, 6.734, 9.414], [5.942, 8.967, 10.891], [8.441, 4.207, 10.517], [1.24, 6.383, 12.406], [3.009, 5.991, 10.358], [2.576, 8.386, 11.55], [-0.116, 6.951, 18.673], [1.712, 0.873, 5.468], [1.309, 3.375, 13.612], [6.096, 4.485, 11.89], [3.65, 3.24, 22.627], [9.186, 6.694, 20.414], [5.581, 7.037, 17.752], [8.85, 8.486, 24.581], [3.624, 10.32, 20.412], [10.147, 3.235, 24.209], [2.236, 8.487, 23.108], [4.899, 3.235, 24.211], [6.371, 10.235, 22.819], [7.625, 2.683, 17.148], [3.151, 9.653, 18.395], [8.9, 6.734, 22.623], [9.004, 10.175, 20.596], [8.85, 1.488, 24.581], [10.147, 6.734, 24.209], [10.148, 10.234, 24.21], [7.484, 1.485, 23.106], [3.868, 7.883, 17.16], [0.501, 0.475, 12.154], [3.186, 3.206, 20.323], [3.153, 0.724, 15.811], [8.899, 10.234, 22.624], [3.601, 8.488, 24.584], [6.304, 5.383, 19.0], [0.684, 9.325, 14.459], [3.601, 4.992, 24.585], [2.235, 4.988, 23.11], [4.416, 0.682, 17.368], [7.703, 8.574, 20.929], [0.791, 4.986, 24.631], [3.601, 1.488, 24.584], [8.851, 4.987, 24.582], [1.122, 6.737, 22.82], [4.269, 8.307, 15.12], [8.901, 3.236, 22.623], [6.044, 8.484, 24.629], [10.678, 0.598, 19.63], [6.372, 3.235, 22.82], [9.474, 2.802, 18.47], [4.898, 10.234, 24.21], [0.02, 8.193, 15.864], [9.977, 4.889, 20.481], [6.043, 1.485, 24.632], [7.768, 3.372, 15.161], [1.122, 3.236, 22.822], [1.122, 10.237, 22.821], [7.485, 4.985, 23.106], [2.945, 6.937, 18.73], [2.234, 1.487, 23.11], [3.641, 6.487, 20.518], [10.412, 9.674, 17.329], [7.484, 8.486, 23.106], [6.483, 8.46, 19.137], [2.532, 1.431, 21.077], [1.786, 7.847, 16.624], [3.65, 10.237, 22.626], [4.898, 6.735, 24.209], [6.371, 6.735, 22.819], [3.65, 6.738, 22.625], [2.402, 4.963, 21.032], [8.13, 8.248, 13.678], [0.793, 8.486, 24.633], [4.556, 4.632, 19.722], [0.864, 2.184, 14.585], [8.651, 3.456, 20.446], [6.523, 4.697, 16.9], [3.984, 1.616, 19.085], [0.793, 1.485, 24.633], [2.699, 8.484, 20.893], [6.043, 4.984, 24.631], [7.209, 3.521, 18.957], [9.965, 7.958, 10.293], [2.67, 6.297, 14.636], [9.372, 0.113, 11.43], [1.174, 8.409, 18.996], [1.579, 3.143, 19.106], [8.112, 9.829, 18.714], [3.916, 5.905, 15.935], [5.9, 1.871, 16.918], [1.957, 0.405, 14.091], [6.367, 8.579, 15.094], [8.369, 8.759, 16.304], [7.194, 5.97, 10.724], [7.804, 6.795, 18.956], [2.207, 4.436, 14.447], [7.187, 6.098, 14.491], [9.833, 6.548, 14.925], [6.278, 4.481, 15.054], [5.503, 9.439, 17.237], [10.264, 8.528, 20.702], [8.1, 1.472, 20.939], [6.335, 0.065, 14.405], [5.509, 7.013, 20.23], [7.456, 5.055, 20.932], [0.579, 1.838, 18.247], [8.34, 0.979, 12.816]]}, "run_times": ["melt and quench of 2 cells with the learned potential PET-MAD, 64 runs (168 atoms): 3,313 to 7,117 s each on 4 vCPUs (AMD EPYC).", "r²SCAN relaxation, 127 runs (168 atoms): 425 to 18,325 s each on 16 vCPUs (AMD EPYC, Intel Xeon).", "HSE06 single point, 4 runs (168 atoms): 764 to 3,109 s each on 16 vCPUs (AMD EPYC, Intel Xeon)."]}